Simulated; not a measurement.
{"material": "amorphous SiO₂/largely crystalline HfO₂ with an oxide layer of 50% Al and 50% Po", "family": "dipole layers between amorphous silica and largely crystalline hafnia", "design": {"dopant": "Al", "codopant": "Po", "share": 50}, "added_cations_1e14_per_cm2": {"Al": 3.63, "Po": 3.63}, "method": "Learned potentials made this structure. NEP89 quenched the two films, and PET-MAD relaxed them, and then, with every mass set to 25 u, melted the middle of the stack at 5000 K, held it at 3200 K for 4.5 ps, cooled it to 1400 K in 9 ps and then to 100 K, and relaxed it. r²SCAN at 500 eV (PAW, Γ point, dipole correction) then relaxed it for up to 12 steps, towards 0.12 eV/Å. Atoms tagged 0 stayed where the potentials put them, and those tagged 2 moved as one body. The undoped stacks' and crystalline oxides' values were calculated beforehand in the DFT code, with the same PAW files. A threshold shift is the vacuum step of a blank, which is the same stack with a layer of HfO₂, less this stack's.", "check_against_measurements": "This method missed its check: for six elements, differences between mean shifts were 0.32 V off, where 0.25 was allowed and predicting no change gives 0.44. That supports a large change's direction, and not its size. The other quantities are unchecked. Measured with Al alone, in other stacks: +40 mV for each 10¹⁴/cm² (Suarez-Segovia et al., IEEE Electron Device Letters), and +0.12 V for 0.56 nm of its oxide (Zheng et al., IEEE Transactions on Electron Devices, 2022). No measured shift was compared for Po.", "limits": "There is no silicon channel, gate metal or fixed charge, and the layer was put at the interface by hand. The potentials have no explicit long-range electrostatics. PET-MAD's energies favour large dipoles more than r²SCAN's do, so it probably exaggerates differences between layers. The slab's free faces can set its gap. The melt's height is fixed by an assumed volume for each oxide, which the added thickness mostly repeats.", "note": "This is one small glass. Its step scatters from glass to glass by 0.6 to 1.2 V, depending on the layer, so only the mean of many is a prediction. A state's shares are as the DFT code divides it among the atoms, and another division would give other shares.", "zero_of_the_shifts": "The blank only adds HfO₂ to HfO₂, which should shift nothing, yet its vacuum step lies 0.26 ± 0.05 V from that of the stack with no layer, for an unknown cause. So the zero of these shifts is unsure by about that much, and those from the blank were mostly more negative than the measured ones.", "threshold_shift_of_all_cells_V": {"mean": -0.625, "standard_error": 0.078, "cells": 123, "mean_from_the_stack_with_no_layer": -0.358}, "left_out_of_the_mean_because": "the gap was under 0.2 eV", "r2SCAN": {"vacuum_step_hafnia_less_silica_eV": 0.146, "slab_gap_eV": 0.035, "highest_filled_state_shares": {"O": 0.95, "Si": 0.0, "Hf": 0.04, "Po": 0.01, "Al": 0.0}, "lowest_empty_state_shares": {"O": 0.44, "Si": 0.02, "Hf": 0.0, "Po": 0.53, "Al": 0.0}, "threshold_shift_V": -1.968, "largest_force_left_eV_per_angstrom": 0.704, "dopants": {"Al": {"effective_coordination_number": 4.37, "oxygen_bond_angstrom": 1.803, "share_of_its_oxygens_on_Si": 0.47, "share_of_its_oxygens_on_Hf": 0.59}, "Po": {"effective_coordination_number": 3.48, "oxygen_bond_angstrom": 2.064, "share_of_its_oxygens_on_Si": 0.43, "share_of_its_oxygens_on_Hf": 0.5}}, "Si_O_Si_bridges": 38, "oxygens_on_one_Si": 20, "O_O_bonds": 0}, "structure_from_the_learned_potentials": {"cell_angstrom": [10.5, 10.5, 29.0], "elements": "O O Si O O O O O O Si Si Si Si O O Si O Si O O O Si Si O O Si O O Si O O O O Si O Si Si O O Si O O O O O O O O Si O O O Si O O O O Si Si Si Si O Si Si O O O O O Si O O Hf O O Hf O Hf Hf O O O Hf Hf O O Hf O Hf O Hf O O O Hf O Hf O O O O O Hf O O O O O O O O O O O O O O O O Hf O O Hf Hf O O O Hf O O Hf Hf O O O Hf O O Hf Hf O Hf Hf Hf Po O Po Al O O Po O Po O O Al Al O O Al O O O O O O", "tags": "1100100101001000111011101110101010011110011010010110010101100001001110102121212121212111222222121111122122221112111121111112112222112222122121221111111111111111111111", "positions_angstrom": [[8.837, 3.053, 13.402], [4.422, 8.617, 9.994], [0.344, 5.976, 6.267], [9.718, 9.804, 5.456], [5.855, 0.552, 12.154], [4.152, 6.838, 7.954], [7.251, 0.693, 5.34], [7.515, 4.756, 11.756], [0.529, 8.757, 7.575], [6.449, 1.192, 10.808], [0.458, 9.596, 8.947], [3.5, 6.407, 6.527], [4.52, 9.203, 15.423], [6.832, 5.11, 6.817], [0.654, 3.058, 7.999], [5.507, 4.121, 6.686], [6.93, 0.007, 9.797], [9.456, 8.074, 11.087], [8.021, 5.517, 9.223], [6.113, 8.684, 7.96], [1.45, 2.145, 10.565], [4.24, 2.928, 9.308], [7.288, 5.91, 10.612], [4.323, 5.068, 6.07], [9.483, 8.976, 12.399], [10.224, 10.025, 13.422], [1.277, 5.004, 17.571], [5.189, 3.599, 8.194], [1.44, 1.968, 8.94], [5.562, 2.706, 5.814], [5.745, 6.06, 10.301], [8.28, 10.356, 7.543], [3.21, 0.899, 12.334], [6.818, 10.139, 8.227], [4.544, 0.043, 5.424], [1.724, 1.583, 12.113], [4.802, 6.522, 13.788], [3.022, 2.095, 8.581], [9.684, 9.021, 9.779], [5.759, 1.071, 5.977], [3.595, 9.379, 7.574], [6.342, 6.789, 13.252], [4.825, 10.386, 14.345], [9.48, 6.137, 7.197], [1.444, 2.84, 13.068], [8.721, 3.647, 7.548], [3.735, 7.748, 5.565], [1.765, 9.338, 9.87], [0.486, 8.895, 5.94], [9.784, 3.843, 11.05], [0.186, 6.971, 11.216], [1.92, 6.02, 6.745], [4.563, 8.34, 8.378], [5.205, 1.988, 10.163], [1.916, 9.595, 5.496], [3.605, 4.075, 10.277], [0.292, 7.362, 5.371], [0.966, 6.034, 16.382], [4.663, 0.996, 13.19], [8.717, 0.44, 6.072], [3.476, 9.358, 5.946], [0.119, 4.393, 5.789], [10.071, 3.192, 6.783], [8.455, 3.412, 11.878], [9.642, 1.796, 6.07], [0.574, 0.648, 8.571], [0.664, 9.229, 14.44], [0.634, 0.421, 12.384], [3.948, 6.442, 12.366], [8.234, 5.179, 7.684], [7.704, 2.174, 11.134], [5.866, 0.78, 7.573], [6.431, 5.972, 22.133], [8.23, 8.482, 17.688], [4.682, 7.085, 21.842], [8.147, 9.669, 19.471], [6.429, 4.599, 23.605], [6.51, 2.209, 17.285], [1.183, 3.308, 23.233], [4.294, 7.872, 14.499], [2.933, 4.599, 23.604], [6.45, 5.631, 20.133], [8.182, 8.558, 23.229], [3.119, 2.037, 17.571], [1.184, 9.814, 21.646], [4.721, 2.994, 16.577], [8.055, 4.424, 19.419], [10.165, 3.271, 19.398], [2.93, 5.972, 22.131], [2.931, 9.849, 23.605], [9.932, 0.725, 22.129], [9.932, 4.602, 23.606], [2.932, 2.158, 23.66], [6.432, 7.408, 23.658], [4.667, 4.805, 19.44], [1.183, 4.563, 21.649], [1.383, 8.859, 16.342], [6.46, 8.421, 19.413], [9.797, 0.606, 19.92], [3.058, 3.409, 18.988], [4.843, 2.488, 13.685], [8.18, 4.563, 21.65], [8.182, 3.308, 23.233], [2.09, 7.035, 15.859], [9.932, 2.16, 23.657], [2.931, 7.408, 23.656], [4.682, 1.837, 21.843], [9.932, 7.411, 23.657], [8.132, 6.038, 18.273], [10.078, 5.855, 19.876], [6.139, 3.413, 19.001], [8.18, 9.813, 21.645], [8.026, 0.592, 18.008], [4.66, 5.139, 14.539], [10.417, 7.148, 17.01], [2.137, 2.594, 15.934], [8.181, 7.088, 21.842], [1.902, 8.781, 18.324], [6.363, 0.422, 20.058], [8.428, 9.848, 16.158], [4.831, 0.906, 17.933], [4.876, 6.119, 18.016], [1.084, 10.035, 19.484], [6.431, 0.722, 22.132], [9.135, 0.414, 14.226], [2.88, 5.732, 20.081], [9.931, 9.851, 23.599], [1.183, 8.558, 23.229], [4.681, 9.81, 21.648], [1.183, 1.84, 21.842], [9.802, 1.765, 18.038], [1.246, 4.566, 19.484], [4.683, 4.561, 21.647], [6.432, 2.158, 23.659], [6.432, 9.849, 23.604], [4.682, 8.556, 23.231], [1.316, 1.242, 18.222], [8.181, 1.839, 21.841], [2.931, 0.723, 22.133], [0.689, 3.221, 14.884], [1.181, 7.088, 21.841], [6.452, 7.207, 17.648], [9.931, 5.974, 22.133], [4.683, 3.307, 23.231], [2.841, 8.33, 11.251], [6.868, 6.219, 15.934], [8.006, 6.482, 14.375], [9.542, 7.143, 18.57], [8.234, 8.392, 14.802], [6.971, 3.278, 15.413], [4.75, 9.84, 19.361], [9.734, 2.334, 15.918], [0.924, 5.049, 10.774], [2.943, 0.397, 20.052], [7.216, 0.898, 15.733], [5.259, 3.578, 14.982], [4.171, 5.638, 10.784], [5.668, 8.836, 16.537], [8.052, 7.282, 11.051], [8.256, 2.071, 14.81], [2.668, 6.55, 10.253], [8.254, 3.129, 17.862], [0.363, 5.15, 15.14], [9.897, 8.574, 19.592], [3.155, 9.729, 16.114], [10.256, 10.166, 16.926]]}, "structure_after_r2SCAN": {"cell_angstrom": [10.5, 10.5, 29.0], "elements": "O O Si O O O O O O Si Si Si Si O O Si O Si O O O Si Si O O Si O O Si O O O O Si O Si Si O O Si O O O O O O O O Si O O O Si O O O O Si Si Si Si O Si Si O O O O O Si O O Hf O O Hf O Hf Hf O O O Hf Hf O O Hf O Hf O Hf O O O Hf O Hf O O O O O Hf O O O O O O O O O O O O O O O O Hf O O Hf Hf O O O Hf O O Hf Hf O O O Hf O O Hf Hf O Hf Hf Hf Po O Po Al O O Po O Po O O Al Al O O Al O O O O O O", "tags": "1100100101001000111011101110101010011110011010010110010101100001001110102121212121212111222222121111122122221112111121111112112222112222122121221111111111111111111111", "positions_angstrom": [[8.756, 3.11, 13.297], [4.399, 8.624, 9.983], [0.344, 5.976, 6.267], [9.718, 9.804, 5.456], [5.579, 0.45, 12.075], [4.152, 6.838, 7.954], [7.251, 0.693, 5.34], [7.456, 4.81, 11.672], [0.529, 8.757, 7.575], [6.278, 1.151, 10.806], [0.458, 9.596, 8.947], [3.5, 6.407, 6.527], [4.247, 9.263, 15.356], [6.832, 5.11, 6.817], [0.654, 3.058, 7.999], [5.507, 4.121, 6.686], [6.879, 0.018, 9.8], [9.333, 8.077, 11.046], [7.979, 5.56, 9.203], [6.113, 8.684, 7.96], [1.39, 2.255, 10.486], [4.178, 2.952, 9.262], [7.184, 5.981, 10.557], [4.323, 5.068, 6.07], [9.448, 9.099, 12.253], [9.974, 10.211, 13.33], [0.824, 4.999, 17.265], [5.189, 3.599, 8.194], [1.437, 1.967, 8.893], [5.562, 2.706, 5.814], [5.643, 6.05, 10.21], [8.28, 10.356, 7.543], [2.927, 0.982, 12.333], [6.818, 10.139, 8.227], [4.544, 0.043, 5.424], [1.538, 1.777, 12.052], [4.634, 6.582, 13.71], [3.007, 2.071, 8.512], [9.664, 8.937, 9.695], [5.759, 1.071, 5.977], [3.595, 9.379, 7.574], [6.193, 6.723, 13.206], [4.514, 10.504, 14.319], [9.48, 6.137, 7.197], [1.301, 3.254, 12.78], [8.721, 3.647, 7.548], [3.735, 7.748, 5.565], [1.695, 9.392, 9.969], [0.486, 8.895, 5.94], [9.648, 3.786, 10.888], [-0.089, 6.799, 11.243], [1.92, 6.02, 6.745], [4.563, 8.34, 8.378], [5.067, 1.976, 10.148], [1.916, 9.595, 5.496], [3.49, 4.128, 10.161], [0.292, 7.362, 5.371], [0.592, 6.113, 16.136], [4.432, 1.038, 13.111], [8.717, 0.44, 6.072], [3.476, 9.358, 5.946], [0.119, 4.393, 5.789], [10.071, 3.192, 6.783], [8.306, 3.431, 11.781], [9.642, 1.796, 6.07], [0.574, 0.648, 8.571], [0.55, 9.508, 14.257], [0.264, 0.874, 12.428], [3.834, 6.528, 12.23], [8.234, 5.179, 7.684], [7.496, 2.171, 11.173], [5.866, 0.78, 7.573], [5.986, 6.166, 21.872], [7.821, 8.519, 17.558], [4.238, 7.28, 21.581], [7.713, 9.792, 19.283], [5.985, 4.793, 23.344], [6.085, 2.273, 17.117], [0.739, 3.503, 22.972], [4.102, 7.972, 14.334], [2.488, 4.794, 23.342], [6.006, 5.895, 19.766], [7.738, 8.753, 22.968], [2.704, 2.152, 17.323], [0.74, 10.008, 21.385], [4.359, 3.069, 16.306], [7.602, 4.502, 19.196], [9.682, 3.439, 19.199], [2.486, 6.166, 21.869], [2.487, 10.043, 23.344], [9.488, 0.92, 21.868], [9.487, 4.796, 23.344], [2.488, 2.353, 23.398], [5.988, 7.603, 23.396], [4.181, 4.939, 19.2], [0.739, 4.757, 21.388], [1.023, 8.928, 16.175], [6.032, 8.58, 19.322], [9.37, 0.762, 19.675], [2.636, 3.548, 18.704], [4.683, 2.567, 13.426], [7.736, 4.758, 21.389], [7.738, 3.502, 22.971], [1.714, 7.117, 15.615], [9.488, 2.354, 23.396], [2.487, 7.602, 23.394], [4.238, 2.031, 21.581], [9.488, 7.606, 23.396], [7.812, 6.075, 18.027], [9.742, 6.061, 19.621], [5.72, 3.566, 18.795], [7.736, 10.007, 21.384], [7.603, 0.673, 17.788], [4.286, 5.184, 14.357], [10.041, 7.217, 16.767], [1.772, 2.618, 15.602], [7.737, 7.282, 21.58], [1.52, 8.895, 18.146], [5.926, 0.619, 19.784], [7.967, 9.874, 15.999], [4.394, 1.045, 17.706], [4.321, 6.266, 17.79], [0.655, 10.165, 19.258], [5.987, 0.917, 21.871], [8.748, 0.454, 14.082], [2.419, 5.884, 19.81], [9.487, 10.046, 23.337], [0.739, 8.753, 22.968], [4.237, 10.004, 21.387], [0.739, 2.034, 21.581], [9.371, 1.895, 17.87], [0.799, 4.728, 19.248], [4.238, 4.755, 21.386], [5.988, 2.353, 23.397], [5.988, 10.044, 23.343], [4.238, 8.75, 22.97], [0.883, 1.384, 17.948], [7.737, 2.034, 21.58], [2.487, 0.917, 21.872], [0.282, 3.312, 14.673], [0.737, 7.283, 21.579], [6.042, 7.204, 17.754], [9.487, 6.168, 21.872], [4.238, 3.502, 22.97], [2.859, 8.336, 11.236], [6.289, 6.377, 15.887], [7.687, 6.394, 14.556], [9.162, 7.287, 18.337], [8.095, 8.318, 14.707], [6.7, 3.452, 15.137], [4.305, 9.986, 19.139], [9.394, 2.433, 15.765], [0.778, 4.932, 11.008], [2.516, 0.557, 19.782], [6.831, 1.03, 15.536], [4.976, 3.661, 14.758], [4.035, 5.706, 10.644], [5.404, 8.969, 16.466], [7.872, 7.396, 10.975], [7.934, 2.158, 14.684], [2.5, 6.635, 10.217], [7.813, 3.214, 17.631], [0.008, 5.252, 14.838], [9.494, 8.725, 19.382], [2.848, 9.709, 16.017], [9.814, 10.168, 16.721]]}, "run_times": ["melt and quench of 2 cells with the learned potential PET-MAD, 64 runs (166 atoms): 2,505 to 5,119 s each on 4 vCPUs (AMD EPYC, Intel Xeon).", "r²SCAN relaxation, 127 runs (166 atoms): 404 to 3,787 s each on 16 vCPUs (AMD EPYC, Intel Xeon).", "HSE06 single point, 4 runs (166 atoms): 652 to 1,815 s each on 16 vCPUs (AMD EPYC, Intel Xeon)."]}